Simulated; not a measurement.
{"material": "Nb₂AlC on diamond(111)", "family": "contacts to diamond", "design": {"semiconductor": "diamond", "face": "(111)", "contact": "Nb2AlC", "termination": null}, "name": "Nb₂AlC on diamond(111)", "semiconductor": "diamond", "semiconductor_face": "(111)", "contact": "Nb2AlC", "contact_structure": "MAX phase", "contact_space_group": "P6_3/mmc", "spin": "none, so any magnetic order is left out", "terminating_element": null, "segregated_element": null, "method": "Periodic cells of alternating semiconductor and contact, each with two interfaces and its own orientation of the contact, which takes the strain. The learned potential PET-MAD chose each cell's endings and arrangement. Our DFT code then relaxed all but the semiconductor's middle in r²SCAN (PAW, 480 eV). A barrier joins r²SCAN's Fermi level to the bulk's HSE06 band edges through the electrostatic potential in that middle, with spin–orbit coupling in the valence edge. It and the interface energy are means of the cell's two interfaces. The interface energy is against the bulk semiconductor and the strained contact, whose strain energy is the learned potential's, at the chemical potentials given, which are in the middle of any range that is left free, and against the pure element for any added atoms. That with no reservoir has each cell at the potentials that favour it least, of those that the two crystals allow. A relaxation has settled once its forces are under 0.12 eV/Å and the next step promises under 0.03 eV, or once they are under 0.35 eV/Å and two steps have gained under 0.03 eV.", "check_against_measurements": {"summary": "This method failed its comparison with measurements on such contacts. Against published hole barriers of 38 contacts on bare or terminated diamond, it was 0.62 eV off (root mean square), and 0.31 eV too high on average. The difference between two contacts or terminations was 0.66 eV off, which ties with the 0.67 eV of predicting none. Compounds and interface energies are unchecked. That comparison came before terminated faces were made to keep their order, and a rerun of most of those cases was no better. The calculated gap is 5.30 eV, against a measured 5.47 (as quoted by Baumann and Nemanich, Journal of Applied Physics 83, 2072, 1998). So these values are this method's, and aren't known to be a real contact's.", "properties": {}}, "notes": ["with one cell, the barrier is that of the arrangement found, and another search could give a different one", "every interface is clean and at 0 K; the search lets the outer 3 to 4 Å of each crystal mix, which for a reactive metal can take up most or all of the contact, as that may be only 11 Å thick", "the search is short and can miss the lowest arrangement, and the barriers have no image lowering or band bending", "the k-mesh is shifted to leave out the zone's centre, so states at a band's very edge aren't sampled; a negative barrier means that the Fermi level lies in the band, and its size is rough", "VASP supplied the band edges' small steps from the k-mesh to the true extrema, and the spin–orbit shift"], "electron_barrier_eV": 4.41, "hole_barrier_eV": 0.89, "hse06_band_gap_eV": 5.3, "interface_energy_J_per_m2": 2.2, "interface_energy_with_no_reservoir_J_per_m2": 3.57, "values_are": "means over the cells", "cells_without_a_result": 0, "barrier_standard_error_eV": 0.14, "barrier_standard_error_is": "from the 0.14 eV by which such a contact's cells usually scatter", "chemical_potentials_against_the_elements_eV": {"C": 0.0, "Nb": -0.63, "Al": -1.25}, "cells": [{"contact_face": "(0001)", "contact_strains_percent": [-6.4, -6.4], "area_angstrom2": 22.0, "formula": "C84Al9Nb24", "electron_barrier_eV": 4.41, "hole_barrier_eV": 0.89, "interface_energy_J_per_m2": 2.2, "k_mesh": [6, 6, 1], "largest_force_eV_per_angstrom": 0.245, "relaxation_settled": true, "thickest_mixed_layer_angstrom": 0.0, "contact_atoms": 45, "contact_atoms_over_3.6_angstrom_from_the_semiconductors": 33, "structure_from_the_learned_potential": {"lattice_angstrom": [[5.035, 0.0, 0.0], [-2.518, 4.361, 0.0], [-0.005, 1.452, 45.509]], "species": ["Nb", "Nb", "Nb", "C", "C", "C", "Nb", "Nb", "Nb", "C", "C", "C", "C", "C", "C", "C", "C", "C", "C", "C", "C", "C", "C", "C", "C", "C", "C", "C", "C", "C", "C", "C", "C", "C", "C", "C", "C", "C", "C", "C", "C", "C", "C", "C", "C", "C", "C", "C", "C", "C", "C", "C", "C", "C", "C", "C", "C", "C", "C", "C", "C", "C", "C", "C", "C", "C", "C", "C", "C", "C", "C", "C", "C", "C", "C", "C", "C", "C", "C", "C", "C", "Nb", "Nb", "Nb", "C", "C", "C", "Nb", "Nb", "Nb", "Al", "Al", "Al", "Nb", "Nb", "Nb", "C", "C", "C", "Nb", "Nb", "Nb", "Al", "Al", "Al", "Nb", "Nb", "Nb", "C", "C", "C", "Nb", "Nb", "Nb", "Al", "Al", "Al"], "cartesian_positions_angstrom": [[4.188, 1.448, -13.182], [1.673, 0.01, -13.181], [1.685, 2.906, -13.18], [3.358, 0.027, -11.847], [3.33, 2.899, -11.847], [0.857, 1.437, -11.845], [-0.003, 2.91, -10.68], [5.032, 0.004, -10.511], [2.516, 1.457, -10.419], [3.78, 0.717, -8.486], [1.242, 0.728, -8.485], [2.52, 2.923, -8.485], [-0.002, 2.909, -8.459], [2.514, 1.455, -8.004], [1.252, 3.63, -7.973], [-0.008, 1.463, -7.972], [-1.253, 3.634, -7.971], [2.519, 1.45, -6.422], [1.266, 3.634, -6.414], [-1.258, 3.636, -6.414], [0.001, 1.45, -6.415], [0.001, 4.36, -5.915], [1.263, 2.177, -5.914], [3.776, 2.179, -5.91], [5.041, 0.0, -5.894], [2.516, -0.003, -4.369], [1.258, 2.175, -4.369], [-0.001, -0.004, -4.361], [3.774, 2.175, -4.365], [1.256, 0.721, -3.854], [-0.002, 2.902, -3.855], [3.776, 0.722, -3.854], [2.516, 2.904, -3.853], [1.259, 0.727, -2.313], [0.0, 2.907, -2.313], [3.777, 0.727, -2.313], [2.518, 2.907, -2.313], [2.518, 1.454, -1.799], [1.259, 3.634, -1.799], [0.0, 1.454, -1.799], [-1.259, 3.634, -1.799], [2.518, 1.454, -0.257], [1.259, 3.634, -0.257], [0.0, 1.454, -0.257], [-1.259, 3.634, -0.257], [-1.259, 2.18, 0.257], [-2.518, 4.361, 0.257], [1.259, 2.18, 0.257], [0.0, 4.361, 0.257], [-1.259, 2.18, 1.799], [-2.518, 4.361, 1.799], [1.259, 2.18, 1.799], [0.0, 4.361, 1.799], [0.0, 2.907, 2.313], [1.259, 0.727, 2.313], [2.518, 2.907, 2.313], [3.777, 0.727, 2.313], [0.004, 2.913, 3.846], [1.266, 0.728, 3.86], [2.522, 2.91, 3.851], [3.777, 0.729, 3.859], [0.001, 1.455, 4.362], [-1.25, 3.638, 4.371], [1.258, 3.641, 4.372], [2.524, 1.45, 4.364], [0.003, 1.458, 5.908], [2.523, 1.453, 5.916], [1.257, 3.637, 5.914], [-1.255, 3.635, 5.91], [5.035, 0.01, 6.413], [1.255, 2.178, 6.411], [3.789, 2.18, 6.415], [-0.0, 4.359, 6.43], [2.516, 4.359, 7.974], [1.266, 2.185, 7.968], [3.776, 2.193, 7.973], [0.004, 4.366, 8.013], [2.516, 2.912, 8.45], [0.01, 2.902, 8.49], [1.247, 0.732, 8.476], [3.787, 0.742, 8.481], [-0.0, 4.366, 10.421], [0.002, 1.457, 10.508], [2.517, 2.911, 10.672], [3.361, 1.431, 11.846], [0.816, 2.918, 11.847], [0.858, 0.018, 11.848], [-0.83, 2.913, 13.172], [1.678, 1.449, 13.174], [4.192, 0.01, 13.174], [0.003, 1.456, 15.495], [2.521, 2.909, 15.493], [0.003, 4.363, 15.498], [-0.843, 2.904, 17.817], [1.676, 4.358, 17.817], [1.675, 1.451, 17.817], [0.835, 2.904, 19.124], [-1.682, 4.358, 19.124], [3.353, 1.451, 19.124], [-0.002, 1.45, 20.428], [2.516, 2.904, 20.428], [-0.002, 4.358, 20.428], [-0.841, 2.903, 22.751], [1.677, 4.356, 22.751], [1.677, 1.449, 22.751], [-0.005, 1.454, 25.075], [2.513, 2.908, 25.075], [-0.005, 4.361, 25.074], [0.834, 2.909, 26.38], [-1.684, 4.362, 26.38], [3.352, 1.455, 26.38], [-0.842, 2.91, 27.686], [1.676, 4.364, 27.686], [1.676, 1.456, 27.686], [-0.001, 1.456, 30.008], [2.516, 2.909, 30.006], [-0.002, 4.363, 30.009]]}, "structure_relaxed_in_r2scan": {"lattice_angstrom": [[5.035, 0.0, 0.0], [-2.518, 4.361, 0.0], [-0.024, 1.458, 45.643]], "species": ["Nb", "Nb", "Nb", "C", "C", "C", "Nb", "Nb", "Nb", "C", "C", "C", "C", "C", "C", "C", "C", "C", "C", "C", "C", "C", "C", "C", "C", "C", "C", "C", "C", "C", "C", "C", "C", "C", "C", "C", "C", "C", "C", "C", "C", "C", "C", "C", "C", "C", "C", "C", "C", "C", "C", "C", "C", "C", "C", "C", "C", "C", "C", "C", "C", "C", "C", "C", "C", "C", "C", "C", "C", "C", "C", "C", "C", "C", "C", "C", "C", "C", "C", "C", "C", "Nb", "Nb", "Nb", "C", "C", "C", "Nb", "Nb", "Nb", "Al", "Al", "Al", "Nb", "Nb", "Nb", "C", "C", "C", "Nb", "Nb", "Nb", "Al", "Al", "Al", "Nb", "Nb", "Nb", "C", "C", "C", "Nb", "Nb", "Nb", "Al", "Al", "Al"], "cartesian_positions_angstrom": [[4.202, 1.434, -13.2], [1.688, -0.002, -13.204], [1.698, 2.894, -13.207], [3.373, -0.005, -11.866], [3.364, 2.899, -11.864], [0.855, 1.441, -11.863], [0.016, 2.902, -10.691], [5.054, -0.01, -10.488], [2.528, 1.447, -10.418], [3.801, 0.715, -8.493], [1.25, 0.732, -8.493], [2.538, 2.929, -8.491], [0.014, 2.914, -8.456], [2.53, 1.458, -8.031], [1.266, 3.632, -7.978], [0.009, 1.468, -7.979], [-1.236, 3.638, -7.98], [2.515, 1.464, -6.434], [1.26, 3.639, -6.419], [-1.263, 3.645, -6.42], [-0.006, 1.456, -6.418], [-0.001, 4.37, -5.923], [1.254, 2.186, -5.916], [3.775, 2.19, -5.916], [5.032, 0.005, -5.91], [2.517, 0.014, -4.373], [1.261, 2.184, -4.366], [-0.003, 0.006, -4.368], [3.77, 2.185, -4.366], [1.257, 0.731, -3.854], [-0.002, 2.917, -3.864], [3.775, 0.733, -3.853], [2.516, 2.914, -3.852], [1.259, 0.727, -2.313], [0.0, 2.907, -2.313], [3.777, 0.727, -2.313], [2.518, 2.907, -2.313], [2.518, 1.454, -1.799], [1.259, 3.634, -1.799], [0.0, 1.454, -1.799], [-1.259, 3.634, -1.799], [2.518, 1.454, -0.257], [1.259, 3.634, -0.257], [0.0, 1.454, -0.257], [-1.259, 3.634, -0.257], [-1.259, 2.18, 0.257], [-2.518, 4.361, 0.257], [1.259, 2.18, 0.257], [0.0, 4.361, 0.257], [-1.259, 2.18, 1.799], [-2.518, 4.361, 1.799], [1.259, 2.18, 1.799], [0.0, 4.361, 1.799], [0.0, 2.907, 2.313], [1.259, 0.727, 2.313], [2.518, 2.907, 2.313], [3.777, 0.727, 2.313], [-0.002, 2.902, 3.854], [1.259, 0.722, 3.855], [2.521, 2.902, 3.86], [3.779, 0.718, 3.854], [0.0, 1.448, 4.363], [-1.255, 3.633, 4.373], [1.256, 3.627, 4.366], [2.522, 1.443, 4.366], [-0.004, 1.446, 5.903], [2.522, 1.449, 5.917], [1.264, 3.626, 5.916], [-1.26, 3.631, 5.923], [5.034, -0.0, 6.421], [1.256, 2.168, 6.411], [3.783, 2.177, 6.417], [0.004, 4.354, 6.421], [2.512, 4.352, 7.978], [1.271, 2.186, 7.972], [3.768, 2.191, 7.976], [-0.003, 4.361, 8.018], [2.518, 2.91, 8.453], [0.009, 2.89, 8.485], [1.237, 0.731, 8.484], [3.784, 0.744, 8.483], [-0.01, 4.356, 10.411], [-0.017, 1.453, 10.481], [2.506, 2.908, 10.685], [3.347, 1.444, 11.857], [0.82, 2.904, 11.856], [0.828, -0.0, 11.859], [-0.844, 2.903, 13.197], [1.66, 1.438, 13.193], [4.176, -0.0, 13.2], [-0.016, 1.443, 15.521], [2.502, 2.895, 15.515], [-0.017, 4.351, 15.524], [-0.853, 2.901, 17.838], [1.666, 4.355, 17.838], [1.665, 1.448, 17.837], [0.826, 2.901, 19.168], [-1.692, 4.354, 19.169], [3.344, 1.447, 19.169], [-0.014, 1.446, 20.5], [2.504, 2.899, 20.501], [-0.014, 4.353, 20.501], [-0.849, 2.906, 22.818], [1.669, 4.36, 22.818], [1.669, 1.453, 22.818], [-0.013, 1.446, 25.135], [2.504, 2.9, 25.134], [-0.014, 4.353, 25.135], [0.827, 2.901, 26.467], [-1.691, 4.354, 26.467], [3.344, 1.447, 26.466], [-0.851, 2.901, 27.799], [1.666, 4.355, 27.798], [1.666, 1.447, 27.798], [-0.015, 1.443, 30.115], [2.504, 2.896, 30.112], [-0.016, 4.35, 30.121]]}}], "notes_on_the_results": {"notes": ["the search could add or remove atoms at the chemical potentials given, as if from a reservoir, and the interface energy includes what that gained; had the two crystals been their only source, with pure elements left over, the same cells would give 3.57 J/m², or less if those elements reacted in turn"]}, "run_times": ["structure search with the learned potential PET-MAD (117 atoms): 1,321 s on 16 vCPUs (AMD EPYC).", "r²SCAN relaxation in our DFT code (117 atoms): 220 s on 16 vCPUs (AMD EPYC).", "r²SCAN single point in our DFT code (117 atoms): 276 s on 16 vCPUs (Intel Xeon)."]}